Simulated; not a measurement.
{"formula": "Sr2Si2O5(OH)2·H2O", "space_group": "Fdd2", "property": "refractive index and optical absorption", "method": {"name": "r²SCAN by independent particles, moved to HSE06's gap, without excitons, local fields, phonons or spin–orbit coupling", "program": "dft", "known_error": "In our tests on 54 crystals with direct gaps over 1.2 eV, it missed the refractive index measured below the gap by 3% on average, while Abbe numbers were about a quarter too high, and absorption near the edge was often only half the measured."}, "notes": ["The onsets share the error of HSE06's gap. In our tests on 19 crystals other than halides to which it gave over 6 eV, HSE06 missed the measured gap, mostly an edge of absorption, by 0.65 eV on average, and was usually too narrow.", "The remaining notes are on the crystal's structure and ground state.", "The gap in r²SCAN is typically 20 to 30% too narrow, by our tests."], "values": {"refractive_index_at_long_wavelengths": 1.6, "electronic_permittivity": 2.55, "refractive_index_at_589_nm": 1.61, "refractive_index_at_589_nm_by_polarisation": {"along a": 1.6, "along b": 1.61, "along c": 1.61}, "birefringence_at_long_wavelengths": 0.01, "birefringence_at_589_nm": 0.011, "abbe_number": 74, "onset_of_direct_absorption_at_1_per_μm_eV": 7.29, "onset_above_band_gap_eV": 0.49, "onset_of_direct_absorption_at_10_per_μm_eV": 8.23, "direct_absorption_at_589_nm_per_μm": 0, "efficiency_of_an_ideal_solar_cell_0.5_μm_thick_by_direct_absorption_percent": 0.0}, "structure": {"cell": {"a": 11.617, "b": 20.49, "c": 6.151}, "sites": [["Sr", "16b", 0.0833, 0.1761, 0], ["H", "16b", 0.0144, 0.3236, 0.9739], ["H", "16b", 0.0433, 0.0291, 0.0808], ["Si", "16b", 0.0826, 0.0658, 0.4941], ["O", "8a", 0, 0, 0.5068], ["O", "8a", 0, 0, 0.9808], ["O", "16b", 0.0253, 0.1228, 0.6369], ["O", "16b", 0.0442, 0.2916, 0.8597], ["O", "16b", 0.1123, 0.0834, 0.2473]], "relaxed_in": "r²SCAN", "starting_structure": "a guess, made by putting other elements into another crystal's structure, and relaxing or resizing it with learned potentials"}, "ground_state": {"method": "r²SCAN", "program": "dft", "energy_above_hull_meV_per_atom": 0, "magnetic_order": "none"}, "notes_on_the_results": {"notes": ["Every transition is moved up by 1.11 eV, which makes the least direct gap 6.80 eV, as in HSE06. That is also its band gap.", "The transition across r²SCAN's least direct gap, at Γ, is forbidden or nearly so: its Kane energy 2|p|²/m is under 0.01 eV. The first transition at that point whose mean Kane energy is 1 eV or more lies 0.62 eV higher.", "Direct absorption that is under 1 per μm, but can still matter in a thick piece, begins at the least direct gap of 6.80 eV.", "Some polarisation reaches 1 per μm at 7.09 eV, and at 7.60 eV all of them do, a spread of 0.51 eV. By axis, it is first reached at 7.28 eV along a, 7.60 eV along b and 7.09 eV along c.", "Up to 14 eV, the mean ε₂, smoothed by 0.1 eV, has a peak of 2.9 at 10.2 eV."]}, "run_times": {"this_property": ["HSE06 single point with band energies (32 atoms, 12 k-points, bands at 3 k-points): 24 s on 16 vCPUs (AMD EPYC).", "r²SCAN single point with independent-particle optics (32 atoms, 48 k-points, 24-point k-mesh for the optics, 190 bands, k·p interpolation between the k-points): 3.7 min on 4 vCPUs (Intel Xeon).", "r²SCAN single point with independent-particle optics (32 atoms, 48 k-points, 1 k-point for the optics, 80 empty bands): 69 s on 4 vCPUs (Intel Xeon).", "Together these used 26 vCPU-minutes."]}}